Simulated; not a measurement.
{"formula": "Ag2HPO4", "space_group": "P3_112", "property": "phonon spectrum", "method": {"name": "harmonic phonons by finite displacements in r²SCAN", "program": "Our DFT code for the forces and phonopy 4.13 for the interpolation, with our own scripts for the force constants and sums", "known_error": "In our tests of r²SCAN, 11 of 136 crystals with a measured structure had an imaginary mode, and in 7 crystals whose lowest mode was at 20i to 73i cm⁻¹, VASP's lay within 9 cm⁻¹ of it."}, "notes": ["The force constants are from frozen waves at 4 distinct wavevectors, on a superlattice that is at least 12 Å across.", "The LO–TO splitting is from Born charges and ε∞ found by perturbation theory in our DFT code with r²SCAN.", "The optical frequencies at Γ are without the shift of the longitudinal modes.", "The zone's boundary is listed only where a wave doubles the cell.", "The dispersion's lines are in the reciprocal axes of the conventional cell, and run from Γ up to the wave that doubles the primitive cell. A point with * is interpolated, which is least sure for the lowest branches, and can make a real mode imaginary. At ζ = 0 the longitudinal modes have their shift for that direction.", "A negative frequency is an imaginary one.", "The remaining notes are on the crystal's structure and ground state.", "r²SCAN puts Cu's and Ag's filled d levels too high, so such a compound's gap is typically 0.8 to 1.5 eV too narrow, and can close."], "caution": "Some of these results are doubtful; see the notes after them.", "values": {"has_imaginary_modes": true, "most_imaginary_frequency_cm-1": -646, "most_imaginary_at": "M", "highest_frequency_cm-1": 1377, "optical_frequencies_at_gamma_cm-1": [-642, -112, -112, 33, 42, 42, 43, 54, 57, 61, 61, 68, 68, 86, 87, 87, 87, 93, 93, 95, 95, 129, 149, 165, 165, 223, 223, 251, 252, 252, 273, 305, 305, 314, 341, 341, 384, 414, 414, 503, 503, 515, 517, 534, 534, 555, 555, 622, 634, 708, 708, 921, 921, 958, 1008, 1022, 1022, 1037, 1055, 1055, 1150, 1170, 1170, 1248, 1296, 1296, 1349, 1354, 1354], "highest_longitudinal_frequency_at_gamma_cm-1": 1377, "frequencies_at_zone_boundary_cm-1": {"M": [-646, -106, 17, 31, 37, 37, 40, 41, 46, 50, 55, 55, 56, 70, 75, 77, 81, 84, 90, 96, 98, 107, 120, 127, 151, 159, 160, 184, 197, 206, 207, 212, 235, 265, 303, 320, 336, 346, 399, 420, 431, 432, 503, 511, 516, 526, 530, 532, 565, 575, 620, 640, 718, 777, 922, 922, 959, 1004, 1014, 1017, 1057, 1065, 1079, 1158, 1174, 1236, 1248, 1293, 1294, 1350, 1356, 1376], "L": [-446, -444, 29, 36, 38, 41, 41, 46, 48, 51, 54, 56, 58, 65, 71, 72, 82, 85, 89, 94, 95, 106, 119, 123, 136, 149, 149, 176, 180, 202, 212, 213, 238, 249, 269, 310, 324, 360, 402, 413, 426, 442, 506, 515, 516, 522, 522, 532, 569, 573, 669, 687, 701, 721, 913, 946, 947, 1009, 1011, 1017, 1059, 1062, 1079, 1164, 1178, 1216, 1264, 1266, 1309, 1353, 1356, 1359], "A": [-287, -287, -34, 31, 31, 31, 35, 40, 40, 49, 50, 58, 58, 60, 60, 64, 79, 79, 86, 92, 92, 103, 103, 110, 137, 137, 181, 195, 195, 219, 245, 245, 259, 308, 308, 314, 314, 334, 367, 416, 418, 418, 477, 520, 520, 531, 531, 533, 571, 571, 596, 692, 695, 695, 909, 947, 947, 1019, 1029, 1029, 1045, 1045, 1063, 1159, 1159, 1175, 1268, 1268, 1309, 1351, 1352, 1352]}, "dispersion_cm-1": {"(ζ, 0, 0)": {"ζ = 0": [-642, -112, 0, 0, 0, 33, 42, 42, 43, 46, 54, 57, 61, 63, 68, 77, 86, 87, 87, 89, 93, 94, 95, 123, 129, 149, 165, 171, 223, 227, 251, 252, 267, 273, 305, 314, 334, 341, 384, 413, 414, 439, 503, 515, 517, 533, 535, 535, 555, 584, 622, 634, 708, 790, 921, 921, 958, 1008, 1022, 1037, 1039, 1055, 1081, 1150, 1170, 1242, 1248, 1296, 1296, 1349, 1354, 1377], "ζ = 1/4*": [-644, -118, 21, 25, 33, 35, 40, 42, 49, 52, 54, 54, 63, 65, 71, 77, 80, 85, 85, 92, 92, 99, 108, 122, 143, 150, 173, 180, 208, 213, 233, 244, 245, 263, 306, 317, 333, 344, 401, 412, 422, 435, 502, 512, 517, 528, 533, 534, 561, 579, 621, 638, 712, 783, 921, 921, 958, 1006, 1017, 1022, 1056, 1057, 1080, 1155, 1172, 1239, 1248, 1294, 1295, 1349, 1355, 1377], "ζ = 1/2": [-646, -106, 17, 31, 37, 37, 40, 41, 46, 50, 55, 55, 56, 70, 75, 77, 81, 84, 90, 96, 98, 107, 120, 127, 151, 159, 160, 184, 197, 206, 207, 212, 235, 265, 303, 320, 336, 346, 399, 420, 431, 432, 503, 511, 516, 526, 530, 532, 565, 575, 620, 640, 718, 777, 922, 922, 959, 1004, 1014, 1017, 1057, 1065, 1079, 1158, 1174, 1236, 1248, 1293, 1294, 1350, 1356, 1376]}, "(ζ, ζ, 0)": {"ζ = 0": [-642, -112, 0, 0, 0, 33, 42, 42, 43, 46, 54, 57, 61, 63, 68, 77, 86, 87, 87, 89, 93, 94, 95, 123, 129, 149, 165, 171, 223, 227, 251, 252, 267, 273, 305, 314, 334, 341, 384, 413, 414, 439, 503, 515, 517, 533, 535, 535, 555, 584, 622, 634, 708, 790, 921, 921, 958, 1008, 1022, 1037, 1039, 1055, 1081, 1150, 1170, 1242, 1248, 1296, 1296, 1349, 1354, 1377], "ζ = 1/3*": [-646, -64, -36, 32, 34, 39, 42, 44, 48, 50, 54, 59, 62, 74, 75, 79, 85, 87, 93, 94, 102, 121, 126, 133, 143, 153, 172, 174, 187, 207, 221, 225, 225, 239, 305, 333, 336, 347, 406, 424, 429, 434, 505, 515, 516, 519, 526, 534, 565, 574, 619, 639, 732, 760, 922, 924, 958, 1003, 1010, 1020, 1061, 1069, 1072, 1159, 1183, 1225, 1248, 1294, 1294, 1350, 1360, 1368], "ζ = 1/2": [-646, -106, 17, 31, 37, 37, 40, 41, 46, 50, 55, 55, 56, 70, 75, 77, 81, 84, 90, 96, 98, 107, 120, 127, 151, 159, 160, 184, 197, 206, 207, 212, 235, 265, 303, 320, 336, 346, 399, 420, 431, 432, 503, 511, 516, 526, 530, 532, 565, 575, 620, 640, 718, 777, 922, 922, 959, 1004, 1014, 1017, 1057, 1065, 1079, 1158, 1174, 1236, 1248, 1293, 1294, 1350, 1356, 1376]}, "(0, 0, ζ)": {"ζ = 0": [-358, -112, -112, 0, 0, 0, 34, 42, 42, 44, 54, 61, 61, 65, 68, 68, 87, 87, 87, 93, 93, 95, 95, 103, 129, 165, 165, 173, 223, 223, 252, 252, 258, 305, 305, 314, 341, 341, 352, 384, 414, 414, 503, 503, 515, 534, 535, 535, 555, 555, 622, 663, 708, 708, 921, 921, 958, 1022, 1022, 1037, 1037, 1055, 1055, 1153, 1170, 1170, 1253, 1296, 1296, 1349, 1354, 1354], "ζ = 1/4*": [-340, -201, -58, 16, 17, 34, 41, 41, 42, 43, 56, 57, 60, 64, 66, 67, 70, 80, 87, 87, 93, 99, 104, 123, 132, 135, 178, 181, 218, 220, 241, 254, 258, 301, 313, 317, 324, 331, 363, 401, 411, 422, 486, 516, 522, 529, 533, 534, 547, 581, 602, 677, 699, 707, 912, 934, 955, 1020, 1025, 1033, 1041, 1050, 1060, 1155, 1165, 1174, 1257, 1282, 1305, 1350, 1352, 1354], "ζ = 1/2": [-287, -287, -34, 31, 31, 31, 35, 40, 40, 49, 50, 58, 58, 60, 60, 64, 79, 79, 86, 92, 92, 103, 103, 110, 137, 137, 181, 195, 195, 219, 245, 245, 259, 308, 308, 314, 314, 334, 367, 416, 418, 418, 477, 520, 520, 531, 531, 533, 571, 571, 596, 692, 695, 695, 909, 947, 947, 1019, 1029, 1029, 1045, 1045, 1063, 1159, 1159, 1175, 1268, 1268, 1309, 1351, 1352, 1352]}}, "density_of_states": {"bin_width_cm-1": 100, "percent_of_modes": [26, 11, 8, 5, 6, 11, 3, 2, 0, 4, 8, 3, 4, 5], "percent_imaginary": 3.2}, "mean_frequency_cm-1": null, "zero_point_energy_meV_per_atom": null, "vibrational_entropy_J_per_K_mol_atoms": null, "isochoric_heat_capacity_J_per_K_mol_atoms": null}, "structure": {"cell": {"a": 6.319, "c": 8.628}, "sites": [["Ag", "3a", 0.0695, 0.9305, "1/3"], ["Ag", "3a", 0.8003, 0.1997, "1/3"], ["H", "3b", 0.352, 0.648, "5/6"], ["P", "3a", 0.4923, 0.5077, "1/3"], ["O", "6c", 0.1778, 0.4687, 0.8819], ["O", "6c", 0.4065, 0.1466, 0.7466]], "relaxed_in": "r²SCAN", "starting_structure": "a measured one from the Crystallography Open Database"}, "ground_state": {"method": "r²SCAN", "program": "our DFT code", "energy_above_hull_meV_per_atom": 4, "magnetic_order": "none"}, "notes_on_the_results": {"notes": ["There are imaginary modes at 4 of the 4 wavevectors that were calculated. The lowest calculated mode is 646i cm⁻¹ at M. It has 67% of its kinetic energy on H, 22% on P and 10% on O. H moves furthest. So the crystal would distort at 0 K, unless zero-point motion prevents it. Heat can make such a structure stable, which harmonic phonons can't show.", "The sums over the modes don't count as values, since they need every mode to be real. With every imaginary mode, which is 3.2% of all, taken as a real one of the same size, the sums over the zone give a mean frequency of 482 cm⁻¹, a zero-point energy of 89.6 meV per atom, and at 298 K an entropy of 24.1 and a heat capacity of 16.5 J/(K·mol of atoms). The lowest gap in the spectrum runs from 452 to 477 cm⁻¹."]}, "run_times": {"this_property": ["Our DFT code, r²SCAN single point (24 atoms, 96 k-points): 30 s on 4 vCPUs (AMD EPYC).", "Our DFT code, r²SCAN single point, 116 runs: from 14 s (24 atoms, 96 k-points) to 56 s (48 atoms, 48 k-points) on 16 vCPUs (AMD EPYC), summing to 69 min.", "Our DFT code, r²SCAN DFPT permittivity and Born charges with their ground state (24 atoms, 81 k-points, further k-points of its own for the field's response): 41 s on 16 vCPUs (AMD EPYC).", "phonopy, phonon spectrum and thermal properties from given force constants (24 atoms): 8 s on 4 vCPUs (AMD EPYC).", "phonopy, phonon density of states from given force constants (24 atoms): 4 s on 4 vCPUs (AMD EPYC).", "phonopy, phonon dispersion from given force constants (24 atoms): 2 s on 4 vCPUs (AMD EPYC).", "Together these used 19 vCPU-hours."]}}